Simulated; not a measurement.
{"formula": "Lu2Ni2Al", "space_group": "Immm", "property": "relaxed structure and formation energy", "method": {"name": "r²SCAN", "program": "dft", "known_error": "On alloys and other crystals with few anions or none in our tests, it missed measured formation enthalpies by 0.05 eV per atom and volumes by 1.5% on average. Its competing phases and elements may have used one too. Put on one zero, their energies agreed within 0.13 meV per atom in nine of ten, but about one magnetic run in fifty ended in another state."}, "notes": ["A learned potential took the relaxation's first steps, and DFT finished it. No distortion of lower symmetry was looked for, except any that an order of spins or orbitals brings, so the crystal may be unstable against one.", "The hull is built from a list of measured and predicted phases of these elements, in the same method. Most of those were relaxed by a learned potential and then loosely by DFT, which in a few left the potential's cell as it was.", "In our tests the cohesive energies of 22 transition metals missed by 0.4 eV per atom on average, and a compound carries its elements' errors in proportion.", "The states at the Fermi level are averaged over about 0.1 eV.", "The formation energy is relative to hcp Lu (ferromagnetic in r²SCAN, unlike the real metal; the moments lower it by about 25 meV per atom), ferromagnetic fcc Ni and fcc Al."], "values": {"formation_energy_eV_per_atom": -0.579, "energy_above_hull_meV_per_atom": 0, "cohesive_energy_eV_per_atom": 4.89, "band_gap_eV": 0.0, "states_at_fermi_level_per_eV_per_atom": 0.52, "unenhanced_sommerfeld_coefficient_mJ_per_K2_per_mol_of_atoms": 1.23, "density_g_per_cm3": 9.39, "volume_Å3_per_atom": 17.48, "magnetic_order": "none", "dimensions_of_bonding": 3, "is_polar": false, "nearest_neighbours_Å": {"Ni–Ni": 2.45, "Ni–Al": 2.49, "Lu–Ni": 2.79}, "neighbours": {"Lu": "6 Ni (2 at 2.79 and 4 at 2.90 Å), 4 Al (2 at 3.10 and 2 at 3.16 Å) and 5 Lu (1 at 3.26 and 4 at 3.43 Å)", "Ni": "2 Ni at 2.45 and 2.82 Å, 2 Al at 2.49 Å and 6 Lu (2 at 2.79 and 4 at 2.90 Å)", "Al": "4 Ni at 2.49 Å and 8 Lu (4 at 3.10 and 4 at 3.16 Å) [icosahedron]"}, "lowest_mixture_of_other_formulas": [{"formula": "LuNiAl", "space_group": "Pnma", "share_of_atoms": 0.6, "formation_energy_eV_per_atom": -0.639, "structure_is_by_analogy": true}, {"formula": "LuNi", "space_group": "Pnma", "share_of_atoms": 0.4, "formation_energy_eV_per_atom": -0.453, "structure_is_from": "the Materials Project"}], "energy_above_that_mixture_meV_per_atom": -14}, "structure": {"cell": {"a": 4.108, "b": 5.274, "c": 8.068}, "sites": [["Lu", "4i", 0, 0, 0.2978], ["Ni", "4g", 0, 0.2673, 0], ["Al", "2b", 0, 0.5, 0.5]], "relaxed_in": "r²SCAN", "before_relaxation": {"source": "a calculated one from the Materials Project", "space_group": "Immm", "cell": {"a": 4.103, "b": 5.273, "c": 8.04}, "sites": [["Lu", "4i", 0, 0, 0.2976], ["Ni", "4g", 0, 0.2665, 0], ["Al", "2b", 0, 0.5, 0.5]]}}, "notes_on_the_results": {"notes": ["Learned potentials relaxed some other structures of this formula and put them higher, and DFT didn't calculate them. The nearest is in space group Cmmm, and is estimated to lie about 70 meV per atom higher.", "The relaxed crystal is itself among the listed phases, one from the Materials Project, and the Materials Project or the COD lists a sample in its space group.", "No lower state came from starting with parallel or opposed spins."]}, "run_times": {"relaxation_and_ground_state": ["r²SCAN single point, 9 runs: from 7 s (5 atoms, 432 k-points, light settings) to 16 s (5 atoms, 432 k-points, spin-polarised, light settings) on 4 vCPUs (AMD EPYC), summing to 1.9 min.", "r²SCAN single point, 2 runs (10 atoms, 216 k-points, spin-polarised, light settings): 9 s each on 16 vCPUs (AMD EPYC).", "r²SCAN relaxation (5 atoms, 576 k-points, 6 steps): 21 s on 4 vCPUs (AMD EPYC).", "r²SCAN relaxation (5 atoms, 1,152 k-points, 4 steps): 9 s on 16 vCPUs (AMD EPYC).", "r²SCAN single point with band energies (5 atoms, 576 k-points, bands at 356 k-points): 18 s on 4 vCPUs (AMD EPYC).", "Together these used 17 vCPU-minutes."]}}